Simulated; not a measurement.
{"formula": "BaCoGe", "space_group": "C2/m", "property": "electric field gradients and quadrupole couplings", "method": {"name": "r²SCAN", "program": "dft", "known_error": "In our tests on 74 crystals, none a known magnet or with a U, 83 quadrupole couplings lay typically 10% from the measured ones, but small ones can be far off, and in four salts with nearly degenerate d orbitals Fe's Mössbauer splittings were mostly 1.6 to 3 times too large."}, "notes": ["The gradients are for atoms at rest. Vzz is the tensor's principal value of largest size. A coupling is the size of eQVzz/h, for the isotope's tabulated quadrupole moment Q (Stone, IAEA, INDC(NDS)-0833, 2021).", "The gradients are those of the magnetic state, whose order, uneven filling of the orbitals or slight distortion can give a site a gradient or an asymmetry that the structure's symmetry forbids. Where it makes a site's atoms differ, the largest is given. An NQR line leaves out the hyperfine field of that order, which would split it.", "The remaining notes are on the crystal's structure and ground state.", "r²SCAN puts the magnetic metals Cr, Fe and Co too low in energy beside many of their compounds, so one that has been made can seem unstable, most of all where that element is among its competing phases.", "r²SCAN can give a metal moments that are too large, or that the real one lacks, and can choose the wrong order."], "caution": "Some of these results are doubtful; see the notes after them.", "values": {"sites": {"Ba": {"Vzz_1e21_V_per_m2": 6.35, "asymmetry": 0.84, "isotope": "137Ba", "quadrupole_coupling_size_MHz": 36.2, "highest_NQR_line_MHz": 20.1}, "Co": {"Vzz_1e21_V_per_m2": 7.02, "asymmetry": 0.92, "Vzz_axis": "at 90° to its shortest bond (to Ge)", "isotope": "59Co", "quadrupole_coupling_size_MHz": 71.3, "highest_NQR_line_MHz": 13.9}, "Ge": {"Vzz_1e21_V_per_m2": -10.8, "asymmetry": 0.92, "isotope": "73Ge", "quadrupole_coupling_size_MHz": 51.4, "highest_NQR_line_MHz": 7.95}}}, "structure": {"cell": {"a": 12.675, "b": 4.242, "c": 5.978, "beta": 104.43}, "sites": [["Ba", "4i", 0.102, 0, 0.3109], ["Co", "4i", 0.2064, 0, 0.8929], ["Ge", "4i", 0.3672, 0, 0.1897]], "relaxed_in": "r²SCAN", "starting_structure": "a calculated one from the Alexandria database"}, "ground_state": {"method": "r²SCAN", "program": "dft", "energy_above_hull_meV_per_atom": 124, "magnetic_order": "antiferromagnetic"}, "notes_on_the_results": {"notes": ["By Löwdin's projections, Co's d orbitals hold 7.84 electrons, and dxy + dx²−y² − (dxz + dyz)/2 − dz² is −0.08, with z along the axis of Vzz. These counts move charge from anions to cations, so they compare only between sites with like neighbours, and to about 0.03 electron. A positive imbalance makes Vzz more positive, but uneven p orbitals, which aren't counted, often outweigh it.", "At Ba and Ge, a coarser mesh of k-points may change the gradient by up to a quarter, or by 0.04 × 10²¹ V/m² where it is small.", "Where the asymmetry is near 1, Vzz's sign and axis say little.", "The remaining notes are on the crystal's structure and ground state.", "A non-collinear magnetic order, of which none was calculated, is likely to be lower.", "In its magnetic order, a distortion strains the crystal by up to 0.3%, which is averaged out in the structure that is given."]}, "run_times": {"this_property": ["r²SCAN single point with electric field gradients, 2 runs (12 atoms, spin-polarised): 98 s (336 k-points) and 3.6 min (648 k-points) on 16 vCPUs (Intel Xeon).", "r²SCAN single point (12 atoms, 384 k-points, spin-polarised): 2.2 min on 16 vCPUs (Intel Xeon).", "Together these used 2.0 vCPU-hours."]}}